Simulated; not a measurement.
{"formula": "Ca2Pt5Ga4", "space_group": "Fmmm", "property": "optical response and colour of a metal", "method": {"name": "r²SCAN", "program": "dft", "known_error": "In our tests on 21 metals, its reflectance near 633 nm missed the measured one by 4 percentage points in the median, but by 19 to 28 in copper, TiN and AuAl₂, and in an earlier test by 38 in VN."}, "notes": ["The spectrum is that of independent particles, without local fields or spin–orbit coupling. The free electrons' damping isn't calculated, but taken as 0.1 eV. The transitions between bands are smeared by 0.1 eV, and their lifetimes, which would smooth peaks and dips, are left out.", "The lowest plasmon is taken as the first energy at which ε₁ rises through zero with an ε₂ under 2, or under 5 if that zero is sharp. The strongest peak of energy loss can lie far higher. Over 8 eV ε₁ often grazes zero, so the plasmon can be many eV wide, and another zero could have counted. Its energy hasn't been tested against measurement."], "values": {"unscreened_plasma_energy_of_free_electrons_eV": 3.93, "least_unscreened_plasma_energy_over_polarisations_eV": 2.54, "polarisation_of_plasmon_and_onset": "along c", "lowest_plasmon_eV": 12.69, "interband_onset_eV": null, "reflectance_percent": {"450 nm": 51, "550 nm": 58, "633 nm": 61, "650 nm": 62}, "permittivity_at_633_nm": {"ε1": -7.3, "ε2": 13}, "interband_ε2": {"0.5 eV": 80, "0.75 eV": 48, "1 eV": 33, "1.25 eV": 23, "1.5 eV": 21, "2 eV": 12, "3 eV": 7.4, "5 eV": 6.7}, "plasmonic_quality_−ε1/ε2_at_633_nm": 0.57, "colour_CIELAB": {"L*": 81, "a*": -1, "b*": 7, "C*": 7}, "sunlight_absorbed_by_an_opaque_piece_percent": 40, "daylight_through_a_10_nm_film_percent": 31, "width_of_hyperbolic_range_eV": 0.0, "absorption_of_a_small_sphere_in_water_um2_per_um3": {"400 to 700 nm": 21, "700 to 1350 nm": 4.4}, "mean_interband_ε2_from_800_to_2500_nm": 37}, "structure": {"cell": {"a": 5.631, "b": 9.569, "c": 15.367}, "sites": [["Ca", "8i", 0, 0, 0.378], ["Pt", "4a", 0, 0, 0], ["Pt", "8e", 0.25, 0.25, 0], ["Pt", "8f", 0.25, 0.25, 0.25], ["Ga", "16m", 0, 0.1605, 0.1292]], "relaxed_in": "r²SCAN", "starting_structure": "a calculated one from the Alexandria database"}, "ground_state": {"method": "r²SCAN", "program": "dft", "energy_above_hull_meV_per_atom": 38, "magnetic_order": "none"}, "notes_on_the_results": {"notes": ["A reflectance is a flat surface's at normal incidence, and the colour is that of its mirror reflection in daylight. They and ε are means over polarisations. The film is free-standing, and the sunlight is AM1.5G. The sphere is far smaller than the wavelength, and a value for a range is a mean over photon energy.", "The crystal is so anisotropic that the film is calculated from the whole tensor of ε, and not from its mean. The film's value is the daylight that passes through flat grains which are much wider than the wavelength, averaged over all their orientations, for unpolarised light that falls face on. A single crystal 10 nm thick would pass 29 to 35%, depending on its orientation. A film whose grains are far smaller than its thickness would pass 32%, by Bruggeman's effective medium. We haven't tested either model of the grains against a measured film, and grains of a size between them can give a value outside both.", "The free electrons' plasma energy is 3.93 eV (3.1 along a, 2.5 along b and 5.5 along c). The plasmon is given for light polarised along c, where the crystal conducts best. With the transitions between bands, the lowest plasmon lies at 12.69 eV, where that polarisation's ε₁ rises through zero and ε₂, with the free electrons' part, is 1.4.", "For light polarised along c, the ε₂ of the transitions between bands is already over 1 at 0.3 eV, the lowest energy that is looked at, so no onset is given. A clear window, in which it stays under 1 just above the plasmon, is looked for only where the plasmon lies under 5 eV.", "At 633 nm, by axis, ε is 2.1 + 15i along a, −1.7 + 14i along b and −22 + 9.3i along c. Depending on the polarisation, it reflects 47% along a, 50% along b and 86% along c, a contrast of 38 points by the unrounded values.", "The absorption of a small sphere of it in water has no strong, clear peak between 0.5 and 5 eV, but rises to 59 μm² per μm³ by 5 eV. The sphere's plasmon needs ε₁ near −3.5 and a small ε₂.", "From 0.47 eV to 7.25 eV, ε₁ is negative for one polarisation and positive for another. But to count as hyperbolic it has to be larger in size than ε₂ in both, and no such range is 0.05 eV wide. Within that stretch it comes nearest at 1.16 eV, where ε is 0.56 + 17i along a, 15 + 21i along b and −65 + 37i along c."]}, "run_times": {"this_property": ["r²SCAN single point with independent-particle optics (11 atoms, 288 k-points, 144-point k-mesh for the optics, 179 bands, k·p interpolation between the k-points): 2.8 min on 4 vCPUs (AMD EPYC)."]}}